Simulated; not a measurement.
{"formula": "IO2F", "space_group": "P2_12_12_1", "property": "surface energy and band edges", "of": {"face": "(0 0 1)", "termination": "O, with F at 1.00 Å beneath it as cut"}, "method": {"name": "r²SCAN+rVV10 on a slab, with HSE06 for the band edges that are marked so", "program": "dft", "known_error": "In our tests on ten faces, ionisation energies were on average 0.4 eV off in HSE06 and 0.8 in r²SCAN, and up to 1.1 and 1.7 too low (MgO), and seven faces' affinities 0.3 and 0.4 eV off on average, and up to 0.9 and 1.2; the surface energy is untested."}, "notes": ["Layers, chains or molecules can stay where the learned potential left them, with forces under the limit, so the outer atoms' moves are unsure.", "The cut isn't flat, but goes round some atoms.", "The cut breaks no bond between nearest neighbours.", "The slab is bare and stoichiometric. A learned potential (PET-OMat) chose its cut and starting positions, from which r²SCAN+rVV10 relaxed it, with its middle held. A reconstruction may have been missed.", "The remaining notes are on the crystal's structure and ground state.", "The gap of a halide in r²SCAN+rVV10 is typically 25 to 35% too narrow, by our tests.", "With spin–orbit coupling a gap in r²SCAN+rVV10 is usually too narrow, so it needn't be nearer the real one than the gap without."], "structure": {"cell": {"a": 5.341, "b": 5.613, "c": 7.572}, "sites": [["I", "4a", 0.2092, 0.1071, 0.1677], ["O", "4a", 0.0696, 0.4479, 0.2567], ["O", "4a", 0.1031, 0.1682, 0.9488], ["F", "4a", 0.1313, 0.1793, 0.5808]], "relaxed_in": "r²SCAN+rVV10", "starting_structure": "a measured one from the Crystallography Open Database", "slab": {"atoms": 48, "thickness_A": 22.7, "surface_cell": {"a": 5.34, "b": 5.61, "gamma": 90.0}}}, "values": {"surface_energy_J_per_m2": 0.48, "ionisation_energy_eV": 9.1, "electron_affinity_eV": 5.7, "ionisation_energy_hse06_eV": 9.84, "electron_affinity_hse06_eV": 5.57, "gap_at_face_eV": 3.39, "tensile_surface_stress_averaged_over_directions_N_per_m": 0.0, "outer_atoms_move_out_from_slab_middle_A": {"O": 0.09}}, "ground_state": {"method": "r²SCAN+rVV10", "program": "dft", "energy_above_hull_meV_per_atom": 0, "magnetic_order": "none"}, "notes_on_the_results": {"notes": ["The values leave out spin–orbit coupling, which takes the crystal's gap from 3.39 to 3.10 eV, and can move both band edges.", "The remaining notes are on the crystal's structure and ground state.", "An estimate puts this formula's other structure higher. It rests on a stored DFT result in the DFT code's r²SCAN, shifted by a fit to the scale of the DFT code's r²SCAN+rVV10. Only the shift depends on a structure that a learned potential relaxed."]}, "run_times": {"this_property": ["The learned potential PET-OMat, first guess at the structure, which DFT may not use (16 atoms): 8 s on 4 vCPUs (AMD EPYC).", "The learned potential PET-OMat, screening and relaxations of candidate slabs, 3 runs (at most 128 atoms): from 87 s (1 face) to 15 min (13 faces) on 16 vCPUs (AMD EPYC), summing to 19 min.", "r²SCAN+rVV10 relaxation in a fixed cell, 6 runs (cell with vacuum): from 21 s (32 atoms, 9 k-points, 8 steps) to 47 s (80 atoms, 6 k-points, 7 steps) on 16 vCPUs (AMD EPYC), summing to 2.7 min.", "r²SCAN+rVV10 single point, 7 runs (cell with vacuum): from 13 s (48 atoms, 6 k-points) to 39 s (80 atoms, 12 k-points) on 16 vCPUs (AMD EPYC), summing to 2.4 min.", "r²SCAN+rVV10 single point, 5 runs: from 15 s (16 atoms, 60 k-points) to 29 s (32 atoms, 6 k-points, cell with vacuum) on 4 vCPUs (AMD EPYC), summing to 1.8 min.", "r²SCAN+rVV10 single point with band energies, 3 runs (cell with vacuum): from 45 s (48 atoms, 12 k-points, bands at 22 k-points) to 88 s (80 atoms, 12 k-points, bands at 18 k-points) on 16 vCPUs (AMD EPYC), summing to 3.1 min.", "r²SCAN+rVV10 single point with band energies, 2 runs (16 atoms, bands at 1 k-point): 10 s (24 k-points) and 11 s (32 k-points) on 4 vCPUs (AMD EPYC).", "HSE06 single point with band energies (16 atoms, 24 k-points, bands at 1 k-point): 12 s on 16 vCPUs (AMD EPYC).", "HSE06 single point, 3 runs (cell with vacuum): from 44 s (32 atoms, 9 k-points) to 93 s (48 atoms, 6 k-points) on 16 vCPUs (AMD EPYC), summing to 3.2 min.", "Together these used 8.2 vCPU-hours.", "These runs were for 3 cuts of its faces together."]}}